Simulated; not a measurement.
{"material": "amorphous AlYO₃ on GaAs", "family": "amorphous insulators on silicon, germanium and other cubic channels", "design": {"channel": "GaAs", "host": "Al", "guest": "Y", "share": 0.5, "nitrogen": 0}, "what": "one cell of amorphous AlYO₃", "formula": "Al22Y22O66", "method": "Quenched from the melt with the learned potential PET-MAD, which also gave the vibrations, and relaxed with its cell in r²SCAN (our DFT code). The gap with vibrations is from one snapshot, so its difference from the gap at rest is noisy. A gap is at Γ. It passes over one filled level for every 20 anions, and up to as many empty ones that are spread over fewer than ten atoms. The optical permittivity is from r²SCAN in VASP.", "check_against_measurements": {"summary": "This method failed its check, against internal photoemission from one group on 12 channels and photoemission from seven groups on silicon. Between channels, a change in the insulator's conduction edge over the channel's valence edge was 0.68 eV off (root mean square), where 0.5 was allowed and predicting no change gives 0.70. A change of insulator was 0.69 eV off for electrons, against 0.64, and 0.87 for holes, against 0.92. Without silica, both were about twice as far off as predicting no change. Against internal photoemission, the conduction edges of insulators other than silica lay 0.5 eV too low on silicon, on average, and 0.5 eV too high on germanium. Barriers for holes were 0.7 eV too high on average, and Al₂O₃'s and HfO₂'s on silicon 0.9 to 2.3 eV too high. Nine of the alloy channels weren't compared, SiGe among them. The channel's gap, which the barrier for electrons subtracts, is unchecked, as are the density, the permittivity and the bonds.", "properties": {}}, "caveats": ["By our own rule, a cell is partly crystallised if its cations' strongest Bragg peak is over half a perfect crystal's. Glassy ones have 0.15 to 0.4 of it, and some lie between.", "The hybrid's gaps of these glasses can miss those of real films by about 2 eV either way. Silica's is 9.9 eV against a measured 8.9 (Afanas'ev and Stesmans, 2000)."], "quench_ps": 13.8, "partly_crystallised": false, "density_g_cm3": 4.142, "optical_permittivity_zz": 3.272, "gap_ev": {"r2scan": 4.313, "hse06": 5.343, "dielectric_dependent_pbe0": 6.596, "dielectric_dependent_pbe0_with_vibrations": 6.245}, "cations": {"Al": {"anions_around": 4.273, "median_bond_angstrom": 1.781}, "Y": {"anions_around": 6.636, "median_bond_angstrom": 2.318}}, "largest_force_left_ev_angstrom": 0.027, "structure_from_learned_potential": {"lattice_angstrom": [[11.319, 0.0, 0.0], [0.0, 11.319, 0.0], [0.0, 0.0, 11.319]], "sites_fractional": [["O", 0.8105, 0.7824, 0.2953], ["Al", 0.7287, 0.8135, 0.9399], ["O", 0.5109, 0.9123, 0.0098], ["O", 0.1637, 0.572, 0.2276], ["Al", 0.7107, 0.4203, 0.1817], ["O", 0.7026, 0.6477, 0.6636], ["Al", 0.071, 0.7978, 0.5604], ["O", 0.3173, 0.0824, 0.9966], ["O", 0.2369, 0.2028, 0.2362], ["Y", 0.5043, 0.5437, 0.0494], ["O", 0.3421, 0.9212, 0.6169], ["Y", 0.7066, 0.5691, 0.834], ["O", 0.1901, 0.0362, 0.8125], ["Y", 0.9838, 0.5383, 0.1628], ["O", 0.9903, 0.609, 0.3649], ["O", 0.4193, 0.5025, 0.5961], ["O", 0.6567, 0.8841, 0.8217], ["Y", 0.109, 0.444, 0.8743], ["Al", 0.1793, 0.9982, 0.9723], ["O", 0.4916, 0.0535, 0.7658], ["O", 0.0419, 0.8492, 0.4062], ["Al", 0.9619, 0.7519, 0.3183], ["Al", 0.9593, 0.5622, 0.6086], ["O", 0.7936, 0.5306, 0.2468], ["Y", 0.6978, 0.0652, 0.892], ["O", 0.0531, 0.0935, 0.9958], ["O", 0.5109, 0.5118, 0.8503], ["O", 0.4168, 0.0158, 0.2016], ["Al", 0.2489, 0.1877, 0.3951], ["Y", 0.3233, 0.6644, 0.6654], ["O", 0.3207, 0.7773, 0.2608], ["O", 0.6448, 0.4247, 0.6708], ["Y", 0.0201, 0.0461, 0.431], ["O", 0.841, 0.4828, 0.5435], ["O", 0.2671, 0.4708, 0.4064], ["Y", 0.9744, 0.2176, 0.133], ["O", 0.4275, 0.2898, 0.7182], ["Y", 0.2474, 0.3837, 0.5873], ["O", 0.6968, 0.4558, 0.0299], ["Al", 0.6436, 0.2054, 0.1658], ["O", 0.4282, 0.7199, 0.4837], ["Al", 0.8155, 0.3467, 0.9778], ["Y", 0.9544, 0.3452, 0.4468], ["O", 0.2401, 0.5101, 0.7411], ["O", 0.1213, 0.2275, 0.474], ["O", 0.62, 0.704, 0.9688], ["O", 0.3909, 0.7082, 0.0272], ["Y", 0.7745, 0.8352, 0.6669], ["Al", 0.2084, 0.9363, 0.6969], ["O", 0.0226, 0.36, 0.2596], ["O", 0.0957, 0.9572, 0.5909], ["O", 0.8384, 0.7349, 0.866], ["O", 0.1855, 0.6971, 0.4989], ["Al", 0.4864, 0.7831, 0.9262], ["Y", 0.4509, 0.5433, 0.3802], ["O", 0.5921, 0.8737, 0.5956], ["O", 0.375, 0.2453, 0.4591], ["O", 0.7839, 0.2806, 0.1409], ["O", 0.5866, 0.869, 0.3484], ["O", 0.8326, 0.0315, 0.7339], ["O", 0.0767, 0.4818, 0.5321], ["O", 0.5765, 0.1447, 0.0417], ["Y", 0.2875, 0.851, 0.4281], ["Al", 0.1413, 0.5694, 0.4001], ["O", 0.8129, 0.4099, 0.837], ["O", 0.6397, 0.1621, 0.5741], ["Al", 0.4821, 0.9126, 0.6991], ["Y", 0.2013, 0.7318, 0.1078], ["Al", 0.6906, 0.5314, 0.5493], ["O", 0.1621, 0.7849, 0.7104], ["O", 0.0064, 0.7517, 0.1687], ["O", 0.8664, 0.1717, 0.4468], ["O", 0.7841, 0.9266, 0.0278], ["O", 0.6613, 0.6573, 0.4444], ["O", 0.1349, 0.2744, 0.7681], ["Al", 0.4924, 0.4366, 0.7168], ["Y", 0.9857, 0.1447, 0.8034], ["Al", 0.5439, 0.181, 0.6999], ["Y", 0.0292, 0.7151, 0.8405], ["O", 0.9618, 0.3899, 0.026], ["O", 0.403, 0.4835, 0.195], ["O", 0.2469, 0.3518, 0.9915], ["Y", 0.2954, 0.2192, 0.8589], ["O", 0.9905, 0.5457, 0.7579], ["O", 0.1053, 0.8568, 0.9539], ["O", 0.1805, 0.9506, 0.1326], ["O", 0.6531, 0.2285, 0.7978], ["O", 0.5874, 0.338, 0.2267], ["Al", 0.5695, 0.7822, 0.4753], ["Al", 0.2663, 0.0478, 0.2145], ["Al", 0.7537, 0.324, 0.726], ["Y", 0.7534, 0.9746, 0.3367], ["O", 0.6439, 0.1216, 0.2922], ["O", 0.4312, 0.7887, 0.7842], ["O", 0.8489, 0.1936, 0.9411], ["O", 0.6056, 0.4387, 0.4436], ["O", 0.5796, 0.6441, 0.2185], ["O", 0.8221, 0.9659, 0.5143], ["Al", 0.7147, 0.6578, 0.2971], ["Al", 0.4558, 0.0481, 0.0553], ["O", 0.946, 0.7237, 0.6117], ["O", 0.9338, 0.0429, 0.2413], ["Al", 0.7995, 0.1138, 0.5868], ["Y", 0.4876, 0.8205, 0.19], ["Y", 0.2432, 0.3949, 0.1861], ["Y", 0.5634, 0.2552, 0.4157], ["O", 0.8686, 0.2439, 0.6608], ["Y", 0.9679, 0.9241, 0.0909], ["O", 0.096, 0.6048, 0.9889], ["O", 0.2289, 0.0311, 0.3713]]}, "structure_after_r2scan": {"lattice_angstrom": [[11.227, -0.107, 0.094], [-0.107, 11.363, -0.143], [0.094, -0.143, 11.332]], "sites_fractional": [["O", 0.8114, 0.7862, 0.2946], ["Al", 0.7301, 0.8164, 0.9406], ["O", 0.5088, 0.9128, 0.0065], ["O", 0.1656, 0.5713, 0.2275], ["Al", 0.7049, 0.4211, 0.1833], ["O", 0.7029, 0.6455, 0.6653], ["Al", 0.0724, 0.7987, 0.5596], ["O", 0.3164, 0.0845, 0.9957], ["O", 0.2432, 0.2028, 0.2399], ["Y", 0.5034, 0.5453, 0.0459], ["O", 0.3459, 0.9251, 0.6173], ["Y", 0.7129, 0.57, 0.834], ["O", 0.1885, 0.0379, 0.8139], ["Y", 0.9844, 0.5364, 0.164], ["O", 0.9901, 0.6107, 0.3653], ["O", 0.4209, 0.5002, 0.5985], ["O", 0.6586, 0.8808, 0.8227], ["Y", 0.1027, 0.4435, 0.873], ["Al", 0.1779, 0.999, 0.9737], ["O", 0.4971, 0.0522, 0.771], ["O", 0.0442, 0.849, 0.4076], ["Al", 0.962, 0.7516, 0.3198], ["Al", 0.9588, 0.5624, 0.6069], ["O", 0.7922, 0.5329, 0.2448], ["Y", 0.6956, 0.0656, 0.8914], ["O", 0.0484, 0.0896, 0.9954], ["O", 0.5138, 0.5129, 0.8493], ["O", 0.4171, 0.016, 0.1994], ["Al", 0.251, 0.1889, 0.3971], ["Y", 0.3242, 0.6644, 0.6609], ["O", 0.3209, 0.7833, 0.257], ["O", 0.648, 0.421, 0.6692], ["Y", 0.0218, 0.0436, 0.4326], ["O", 0.8414, 0.4808, 0.5404], ["O", 0.2668, 0.4708, 0.4045], ["Y", 0.9675, 0.2158, 0.1291], ["O", 0.4297, 0.2882, 0.7221], ["Y", 0.2446, 0.3854, 0.5873], ["O", 0.6929, 0.4543, 0.0321], ["Al", 0.6381, 0.2054, 0.1684], ["O", 0.4277, 0.7165, 0.4798], ["Al", 0.8122, 0.3466, 0.9783], ["Y", 0.9546, 0.3401, 0.447], ["O", 0.2342, 0.5151, 0.7403], ["O", 0.1203, 0.2276, 0.4748], ["O", 0.6206, 0.7057, 0.9693], ["O", 0.391, 0.7072, 0.0248], ["Y", 0.7754, 0.8339, 0.6657], ["Al", 0.2095, 0.9385, 0.6968], ["O", 0.0225, 0.357, 0.2592], ["O", 0.0961, 0.9583, 0.5935], ["O", 0.8423, 0.7374, 0.8691], ["O", 0.1868, 0.699, 0.4959], ["Al", 0.4875, 0.7817, 0.9227], ["Y", 0.4534, 0.5385, 0.3758], ["O", 0.5934, 0.8705, 0.5969], ["O", 0.375, 0.2497, 0.4643], ["O", 0.7788, 0.2826, 0.141], ["O", 0.5838, 0.8712, 0.35], ["O", 0.8312, 0.0326, 0.7328], ["O", 0.0766, 0.4829, 0.5294], ["O", 0.5747, 0.146, 0.0413], ["Y", 0.2924, 0.8526, 0.4274], ["Al", 0.1416, 0.5698, 0.3982], ["O", 0.8144, 0.4093, 0.8391], ["O", 0.6392, 0.1586, 0.5756], ["Al", 0.4829, 0.9126, 0.7005], ["Y", 0.2018, 0.7321, 0.106], ["Al", 0.6918, 0.5315, 0.5484], ["O", 0.1636, 0.7874, 0.7075], ["O", 0.0079, 0.7494, 0.1701], ["O", 0.8629, 0.166, 0.4444], ["O", 0.7822, 0.9314, 0.0301], ["O", 0.6649, 0.66, 0.4455], ["O", 0.1348, 0.2739, 0.7666], ["Al", 0.4946, 0.4357, 0.716], ["Y", 0.9866, 0.1411, 0.8036], ["Al", 0.5452, 0.1801, 0.704], ["Y", 0.0328, 0.713, 0.8388], ["O", 0.9595, 0.3897, 0.027], ["O", 0.4032, 0.4819, 0.1908], ["O", 0.2389, 0.3518, 0.992], ["Y", 0.2927, 0.2205, 0.8604], ["O", 0.9853, 0.5447, 0.7558], ["O", 0.1081, 0.8551, 0.9538], ["O", 0.1773, 0.9538, 0.133], ["O", 0.6559, 0.2289, 0.7996], ["O", 0.5821, 0.3367, 0.233], ["Al", 0.5698, 0.782, 0.4731], ["Al", 0.2667, 0.0478, 0.2167], ["Al", 0.7566, 0.3237, 0.7256], ["Y", 0.7542, 0.981, 0.3387], ["O", 0.6428, 0.1227, 0.2925], ["O", 0.4294, 0.7889, 0.7826], ["O", 0.8488, 0.1945, 0.9407], ["O", 0.6076, 0.4402, 0.4428], ["O", 0.5793, 0.6459, 0.2199], ["O", 0.8247, 0.9637, 0.5146], ["Al", 0.7154, 0.6602, 0.2962], ["Al", 0.4534, 0.0477, 0.0528], ["O", 0.9471, 0.7227, 0.6125], ["O", 0.9356, 0.042, 0.2423], ["Al", 0.7991, 0.1115, 0.5874], ["Y", 0.4909, 0.8226, 0.1869], ["Y", 0.2409, 0.3921, 0.1871], ["Y", 0.5652, 0.255, 0.4214], ["O", 0.8713, 0.2429, 0.6582], ["Y", 0.9665, 0.9188, 0.0935], ["O", 0.0937, 0.6047, 0.9879], ["O", 0.2311, 0.032, 0.3736]]}, "run_times": ["r²SCAN and HSE06 on the channel's crystal in our DFT code (8 atoms): 46 s on 16 vCPUs (Intel Xeon).", "melt, quench and vibrations of the glass with PET-MAD, 6 runs (110 atoms): 1,494 to 2,301 s each on 4 vCPUs (AMD EPYC).", "r²SCAN relaxation of the glass in our DFT code, 6 runs (110 atoms): 90 to 662 s each on 16 vCPUs (AMD EPYC, Intel Xeon).", "levels of the glass in our DFT code, once with HSE06 and twice with dielectric-dependent PBE0, 6 runs (110 atoms): 173 to 328 s each on 16 vCPUs (AMD EPYC, Intel Xeon).", "melt and quench of the insulator on the channel with PET-MAD, 10 runs (240 atoms): 968 to 1,513 s each on 16 vCPUs (AMD EPYC, Intel Xeon).", "r²SCAN relaxation of the stack in our DFT code, 10 runs (240 atoms): 226 to 551 s each on 16 vCPUs (Intel Xeon)."]}